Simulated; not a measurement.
{"formula": "Si2ON2", "space_group": "Cmc2_1", "property": "piezoelectric response", "method": {"name": "r²SCAN, from the Berry phases and stresses of strained cells, the Born charges and the vibrations at Γ, at 0 K", "program": "dft", "known_error": "In our tests of r²SCAN on three crystals like wurtzite, d₃₃ was 2 to 20% from the measured one, and a soft crystal's coefficients, or those whose electrons' and atoms' parts largely cancel, can be much further off."}, "notes": ["The coefficients are the independent ones of one domain, in Voigt's notation, with x along a and y in the plane of a and b. e is for a held strain, and d for a free crystal.", "The remaining notes are on the crystal's structure and ground state.", "The gap in r²SCAN is typically 20 to 30% too narrow, by our tests."], "values": {"largest_longitudinal_e_C_per_m2": 0.33, "largest_longitudinal_d_pC_per_N": 1.1, "largest_shear_d_pC_per_N": 2.6, "size_of_hydrostatic_d_pC_per_N": 0.1, "largest_longitudinal_g_mV_m_per_N": 22.9, "largest_thickness_coupling_k2_percent": 0.6, "largest_shear_thickness_coupling_k2_percent": 0.9, "largest_clamped_film_e31f_C_per_m2": 0.29, "largest_harvesting_figure_GPa": 1.7, "e_C_per_m2": {"e15": 0.17, "e24": 0.13, "e31": 0.23, "e32": 0.14, "e33": -0.33}, "d_pC_per_N": {"d15": 2.6, "d24": 0.9, "d31": 0.8, "d32": 0.4, "d33": -1.1}, "elastic_constants_GPa": {"C11": 325, "C12": 79.8, "C13": 52.2, "C22": 247, "C23": 31.5, "C33": 338, "C44": 144, "C55": 63.8, "C66": 79.4}}, "structure": {"cell": {"a": 8.885, "b": 5.502, "c": 4.856}, "sites": [["Si", "8b", 0.1768, 0.1506, 0], ["O", "4a", 0, 0.2108, 0.0513], ["N", "8b", 0.2183, 0.1241, 0.6552]], "relaxed_in": "r²SCAN", "starting_structure": "a measured one from the Crystallography Open Database"}, "ground_state": {"method": "r²SCAN", "program": "dft", "energy_above_hull_meV_per_atom": 0, "magnetic_order": "none"}, "notes_on_the_results": {"notes": ["The longitudinal e is largest in size along c, at −0.33 C/m². Of that, +0.44 comes from the electrons with the atoms held, and −0.77 from the atoms' shifts, to which the vibration at 892 cm⁻¹ (71% N and 29% Si, by kinetic energy) gives −0.88.", "A plate's most nearly longitudinal thickness vibration has a coupling k² of up to 0.6%, with the plate's normal along c. Along it, the static permittivity with the cell held is 6.4, and the stiffness against stretching is 338 GPa. A shear thickness vibration's k² is up to 0.9%, with the normal along a.", "In a film that its substrate holds in the plane, the transverse coefficient e₃₁,f, which is the charge on its faces for a stretch in the plane, is up to 0.29 C/m² in size, with the film's normal along (x, y, z) = (0.91, 0.00, 0.41). The harvesting figure e₃₁,f²/ε is up to 1.7 GPa, with the normal along (x, y, z) = (0.91, 0.00, 0.41), where the film's relative permittivity is 5.5.", "In size, the largest longitudinal d is 1.1 pC/N, along (x, y, z) = (0.87, 0.00, 0.50). The largest voltage coefficient g of a plate with electrodes on its faces, which is d over the free crystal's permittivity, both along its normal, is 22.9 mV m/N, along (x, y, z) = (0.87, 0.00, 0.48). The largest shear coefficient of any cut is 2.6 pC/N in size, with the field along a, and the shear in a plane that contains the field. The hydrostatic coefficient, which is the polarisation that an equal pressure on all sides gives, is 0.1 pC/N in size. For a field along the polar axis, in whichever sense gives the larger result, the least of the three principal strain coefficients is −0.8 pC/N. That is no further from zero than its error of 0.8 pC/N, so its sign isn't settled."]}, "run_times": {"this_property": ["r²SCAN DFPT Γ-point phonons, permittivity and Born charges with their ground state (10 atoms, 72 k-points, 288-point k-mesh for the field's response in a reduced basis): 71 s on 16 vCPUs (AMD EPYC).", "r²SCAN single point with Berry-phase polarisation, 7 runs (10 atoms, 5×5×5 k-mesh): 6 to 11 s each on 4 vCPUs (AMD EPYC), summing to 59 s.", "Together these used 23 vCPU-minutes."]}}